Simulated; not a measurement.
{"step": "SiBr3Cl* → SiBr2Cl* + Br*", "face": "C54-TiSi₂(131)", "about": "Part of a network of reactions for the thermal atomic layer deposition of TiSi2 on itself. The slab was cut from the crystal at rev-vdW-DF2's lattice (a = 4.805, b = 8.267, c = 8.541 Å), and is 7.5 Å thick, with its lowest 50% of atoms held and Si and Ti outermost. In rev-vdW-DF2 its surface energy is 10% above that of the lowest face that was tried, (111), at chemical potentials midway between those of the film's equilibria with its two neighbouring solids. In rev-vdW-DF2's tests of this slab with Cl, CO and an adatom, a finer k-mesh than the energies' moved an energy of adsorption by up to 0.01 eV (0.8%), a wider cell (where the site was the same) by 0.008 eV (0.5%), and more held layers by 0.01 eV (0.7%), where the percentages are of those energies' mean size. By rev-vdW-DF2's static energies this ending would take up more Si even at the film's Si-poor limit, so a lone fragment here binds to a face that would probably be partly covered. The film is taken to be this form of the crystal, though it may grow in another, or be amorphous.", "method": "Plane-wave PAW DFT in our DFT code. rev-vdW-DF2 made the structures and vibrations, from starts that learned potentials proposed, and r²SCAN+rVV10, optB88-vdW and RPBE are single points on those structures. optB88-vdW is close kin to rev-vdW-DF2, so their agreement shows little, and RPBE has no dispersion, so it binds large fragments too weakly. A star marks what is adsorbed. Each fragment is alone in its cell on a clean face, where a film that grows is crowded and rough. Energies are electronic, with no zero-point energy unless they say so. The slab is Ti24Si48, with its lowest 36 atoms held, in a cell of 1.11 nm² by 27.5 Å, with a dipole correction. Its k-mesh is 2×2 shifted for structures and 3×3 shifted for energies, which are extrapolated from a Gaussian smearing of 0.2 eV. Each energy had a search for lower electronic states. rev-vdW-DF2's also tested for a magnet, and the other methods have spin only where it found one. Wavenumbers are with the slab held still, so by the reduced mass the stretch of a bond to one of its atoms is too low, by up to about half where that atom is much the lighter. Reactants and products are each at their lowest found, and apart, from runs that aren't among those timed here. For a metal complex that any cycle doses, a whole silane, H2, O2, O3 and N2O, that is only among the forms in which it lands from the gas. Free molecules and solids were relaxed in rev-vdW-DF2 too, in cells and meshes of their own, and each method has one cutoff for them and the slab. Atoms count as bonded within 1.22 times the sum of their covalent radii plus 0.1 Å, and hollows of different stacking aren't told apart.", "search": "The learned potential PET-MAD began 18 scans and 40 guesses with the bonds half made, and refined the lowest, which it also tried at 24 other places. Another learned potential climbed from 32 copies of the lowest tops. DFT tried 2 of the lowest paths, and a lower one may exist. Moves between sites and conformers are taken to be faster than the step. One calculator jumped between all these structures, which is the likely cause of any warning on its trajectory's energy.", "known_errors": ["Against 15 barriers of small molecules on Ru, Rh, Ir and NiAl, derived from measurements (three are those of functionals that match molecular beams, one of them RPBE), the mean absolute error was 0.41 eV (46% of the mean size) in rev-vdW-DF2, 0.50 (55%) in r²SCAN+rVV10, 0.35 (39%) in optB88-vdW and 0.16 (18%) in RPBE. On average rev-vdW-DF2 put the 7 from the gas 0.56 eV (77%) too low, the 5 splittings on the surface 0.29 eV (31%) too low and the 3 recombinations 0.28 eV (22%) too high. In rev-vdW-DF2, 29 differences between them of over 0.2 eV (0.87 on average) were 58% off, and 86% had the right sign. So rev-vdW-DF2 missed our pass mark (0.2 eV and 25%, with differences under 50% off and 85% right in sign). RPBE met it. Trends between faces are barely tested. No measured case had a halogen, a precursor or a large ligand, or was on Mo or a silicide.", "A random 162 steps were searched again on PET-MAD alone, about three times as hard and from another seed. In rev-vdW-DF2 its top was over 0.1 eV lower (about 14% of a typical barrier) in 24, and that much higher in 11. Only 10 of the lower ones were converged saddles that lead to the products, and those were at most 0.5 eV lower.", "As a test of the program alone, VASP made r²SCAN+rVV10 single points on the same structures for 1099 steps of smaller fragments without spin. Its barriers differed from our DFT code's by a mean 0.004 eV (0.6% of their mean size), and by at most 0.03."], "outcome": "On the lowest proposed path DFT found no saddle, and its start relaxed straight to the products. The top is no stationary point: DFT relaxed it with its reacting coordinates held where PET-MAD's path was highest, and with springs on any other bond within the adsorbate that was about to part.", "in_rev-vdW-DF2": {"apart": {"Br*": "Br to 1 Ti", "SiBr2Cl*": "Si to 1 Si and 2 Ti; Br to 1 Ti (×2)"}, "along_the_path": {"top": {"eV_against_the_top_on_the_structures_mesh": 0.0, "parting_Si2–Br4_Å": 2.47, "bonded": "Br to 1 Ti (×2)"}, "after": {"eV_against_the_top_on_the_structures_mesh": -1.39, "parting_Si2–Br4_Å": 4.03, "bonded": "Si to 1 Ti; Br to 1 Ti (×3)"}}, "at_the_top": {"bonds_to_the_slab_Å": {"Br3–Ti(s)": [2.64], "Br4–Ti(s)": [2.59]}, "own_bonds_Å": {"Cl1–Si2": 2.07, "Si2–Br3": 2.38, "Si2–Br4": 2.47, "Si2–Br5": 2.25}, "bader_charge_e": -0.48, "bader_charges_e": {"Cl1": -0.72, "Si2": 1.9, "Br3": -0.56, "Br4": -0.52, "Br5": -0.59}, "work_function_eV": {"clean": 4.38, "with_it": 4.56}, "d_band_centre_of_the_bonded_atoms_when_clean_eV": 0.95, "largest_move_of_a_slab_atom_Å": 0.1, "wavenumbers_cm-1": "34i 16 22 27 35 50 59 66 89 111 117 149 313 403 502", "structure_Å": "Cl1 0.00 0.00 3.32; Si2 1.31 -1.59 3.54; Br3 3.43 -1.03 2.60; Br4 0.34 -3.64 2.57; Br5 1.68 -1.98 5.72; Ti(s) 3.58 -0.55 0.02; Ti(s) -0.01 -3.78 0.01"}}, "notes": ["SiBr3Cl* has no energy, as it relaxed to SiBr2Cl* + Br*."], "doubts": ["Some of these results are doubtful; see the notes after them."], "notes_on_the_results": {"doubts": ["On PET-MAD the molecule broke as it landed in 33 of 112 tries, so it probably also has a faster way to split than this one."]}, "run_times": ["a search for a fragment's poses with the learned potential PET-MAD (77 atoms): 749 s on 16 vCPUs (AMD EPYC).", "a search for a step's saddles with the learned potential PET-MAD (77 atoms): 1,823 s on 16 vCPUs (AMD EPYC).", "rev-vdW-DF2 search for a saddle and its ends in our DFT code, with the learned potential PET-MAD choosing the steps, 2 runs (77 atoms): 273 to 1,541 s each on 16 vCPUs (AMD EPYC, Intel Xeon).", "rev-vdW-DF2 relaxation of a slab in our DFT code (72 atoms): 31 s on 16 vCPUs (AMD EPYC).", "rev-vdW-DF2 single point on a slab in our DFT code, with a search for lower electronic states, 3 runs (72 to 77 atoms): 82 to 1,055 s each on 16 vCPUs (Intel Xeon).", "r²SCAN+rVV10 single point on a slab in our DFT code, with a search for lower electronic states, 2 runs (72 to 77 atoms): 111 to 293 s each on 16 vCPUs (AMD EPYC, Intel Xeon).", "optB88-vdW single point on a slab in our DFT code, with a search for lower electronic states, 2 runs (72 to 77 atoms): 39 to 55 s each on 16 vCPUs (AMD EPYC).", "RPBE single point on a slab in our DFT code, with a search for lower electronic states, 2 runs (72 to 77 atoms): 38 to 40 s each on 16 vCPUs (AMD EPYC).", "searches for saddles and their ends with a learned potential, and not DFT (77 atoms): 18 s on one shared H100.", "rev-vdW-DF2 force constants of an adsorbate by finite differences in our DFT code (77 atoms): 644 s on 16 vCPUs (Intel Xeon)."]}